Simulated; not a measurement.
{"step": "CH3CH2OH* + N(CH3)2* → HN(CH3)2* + CH3CH2O*", "face": "W(110)", "about": "Part of a network of reactions for the thermal atomic layer deposition of W on itself. The slab was cut from the crystal at rev-vdW-DF2's lattice (a = 3.172 Å), and is 6.7 Å thick, with its lowest 50% of atoms held. In rev-vdW-DF2's tests of this slab with Cl, CO and an adatom, a finer k-mesh than the energies' moved an energy of adsorption by up to 0.04 eV (2.1%), a wider cell (where the site was the same) by 0.010 eV (0.5%), and more held layers by 0.02 eV (0.8%), where the percentages are of those energies' mean size.", "method": "Plane-wave PAW DFT in our DFT code. rev-vdW-DF2 made the structures and vibrations, from starts that learned potentials proposed, and r²SCAN+rVV10, optB88-vdW and RPBE are single points on those structures. optB88-vdW is close kin to rev-vdW-DF2, so their agreement shows little, and RPBE has no dispersion, so it binds large fragments too weakly. A star marks what is adsorbed. Each fragment is alone in its cell on a clean face, where a film that grows is crowded and rough. Energies are electronic, with no zero-point energy unless they say so. The slab is W64, with its lowest 32 atoms held, in a cell of 1.14 nm² by 25 Å, with a dipole correction. Its k-mesh is 3×3 for structures and 3×3 for energies, which are extrapolated from a Gaussian smearing of 0.2 eV. Each energy had a search for lower electronic states. rev-vdW-DF2's also tested for a magnet, and the other methods have spin only where it found one. Wavenumbers are with the slab held still, so by the reduced mass the stretch of a bond to one of its atoms is too low, by up to about half where that atom is much the lighter. Reactants and products are each at their lowest found, and apart, from runs that aren't among those timed here. Atoms count as bonded within 1.22 times the sum of their covalent radii plus 0.1 Å, and hollows of different stacking aren't told apart.", "search": "The learned potential PET-MAD began 18 scans and 40 guesses with the bonds half made, and refined the lowest, which it also tried at 24 other places. Another learned potential climbed from 32 copies of the lowest tops. DFT tried 4 of the lowest paths, and a lower one may exist. Moves between sites and conformers are taken to be faster than the step. One calculator jumped between all these structures, which is the likely cause of any warning on its trajectory's energy.", "known_errors": ["Against 15 barriers of small molecules on Ru, Rh, Ir and NiAl, derived from measurements (three are those of functionals that match molecular beams, one of them RPBE), the mean absolute error was 0.41 eV (46% of the mean size) in rev-vdW-DF2, 0.50 (55%) in r²SCAN+rVV10, 0.35 (39%) in optB88-vdW and 0.16 (18%) in RPBE. On average rev-vdW-DF2 put the 7 from the gas 0.56 eV (77%) too low, the 5 splittings on the surface 0.29 eV (31%) too low and the 3 recombinations 0.28 eV (22%) too high. In rev-vdW-DF2, 29 differences between them of over 0.2 eV (0.87 on average) were 58% off, and 86% had the right sign. So rev-vdW-DF2 missed our pass mark (0.2 eV and 25%, with differences under 50% off and 85% right in sign). RPBE met it. Trends between faces are barely tested. No measured case had a halogen, a precursor or a large ligand, or was on Mo or a silicide.", "A random 162 steps were searched again on PET-MAD alone, about three times as hard and from another seed. In rev-vdW-DF2 its top was over 0.1 eV lower (about 14% of a typical barrier) in 24, and that much higher in 11. Only 10 of the lower ones were converged saddles that lead to the products, and those were at most 0.5 eV lower.", "As a test of the program alone, VASP made r²SCAN+rVV10 single points on the same structures for 1099 steps of smaller fragments without spin. Its barriers differed from our DFT code's by a mean 0.004 eV (0.6% of their mean size), and by at most 0.03."], "outcome": "The top is a saddle that was converged on DFT's forces, with a negative curvature along its mode. DFT relaxations from its two sides gave the structures before and after it. Those could stop at 0.05 eV/Å, so either may be a shelf and no true minimum.", "top_above_the_reactants_eV": {"rev-vdW-DF2": 0.46, "r²SCAN+rVV10": 0.51, "optB88-vdW": 0.42, "RPBE": 0.41, "range": "0.10 eV, 22% of their mean size (0.09 eV without RPBE)"}, "reaction_energy_eV": {"rev-vdW-DF2": -0.79, "r²SCAN+rVV10": -0.85, "optB88-vdW": -0.82, "RPBE": -0.76, "range": "0.09 eV, 11% of their mean size (0.06 eV without RPBE)", "signs": "agree"}, "rates": {"about": "By transition-state theory, at kT/h over the highest in free energy of the top and the two sides, with no tunnelling, diffusion or count of equivalent paths. Where two fragments meet, a constant is per site, and is to be multiplied by both coverages. The adsorbate's atoms vibrate harmonically on a rigid slab, with imaginary modes and those under 50 cm⁻¹ raised to that, which understates the entropy of what is loosely bound.", "°C": [200, 300, 400], "forward": {"rev-vdW-DF2_zero_point_change_to_the_top_eV": -0.01, "rev-vdW-DF2_prefactor_over_the_top_at_300_°C_per_s": "5.2e+12", "log10_rate_constant_per_s": {"rev-vdW-DF2": [7.9, 8.8, 9.4], "r²SCAN+rVV10": [7.4, 8.3, 9.0], "optB88-vdW": [8.3, 9.1, 9.7], "RPBE": [8.4, 9.2, 9.7], "range": [1.0, 0.9, 0.7], "range_without_RPBE": [0.9, 0.8, 0.7]}}, "backward": {"rev-vdW-DF2_zero_point_change_to_the_top_eV": -0.1, "rev-vdW-DF2_prefactor_over_the_top_at_300_°C_per_s": "1.1e+13", "log10_rate_constant_per_s": {"rev-vdW-DF2": [0.7, 2.9, 4.5], "r²SCAN+rVV10": [-0.5, 1.9, 3.6], "optB88-vdW": [0.8, 3.0, 4.5], "RPBE": [1.6, 3.6, 5.1], "range": [2.1, 1.7, 1.5], "range_without_RPBE": [1.3, 1.1, 0.9]}}}, "in_rev-vdW-DF2": {"apart": {"CH3CH2OH*": "O to 1 W", "N(CH3)2*": "N to 2 W", "CH3CH2O*": "O to 3 W", "HN(CH3)2*": "N to 1 W"}, "along_the_path": {"before": {"eV_against_the_top_on_the_structures_mesh": -0.35, "parting_O8–H9_Å": 0.98, "forming_H9–N14_Å": 3.79, "bonded": "O to 1 W; N to 2 W"}, "top": {"eV_against_the_top_on_the_structures_mesh": 0.0, "parting_O8–H9_Å": 0.98, "forming_H9–N14_Å": 2.44, "bonded": "O to 1 W; N to 1 W"}, "after": {"eV_against_the_top_on_the_structures_mesh": -0.86, "parting_O8–H9_Å": 1.81, "forming_H9–N14_Å": 1.04, "bonded": "O to 1 W; N to 1 W"}}, "at_the_top": {"bonds_to_the_slab_Å": {"O8–W(s)": [2.25], "N14–W(s)": [2.08]}, "own_bonds_Å": {"C1–C5": 1.51, "C5–O8": 1.46, "C10–N14": 1.47, "N14–C15": 1.47}, "bader_charge_e": -0.52, "bader_charges_e": {"C1": 0.02, "C5": 0.44, "O8": -1.11, "C10": 0.31, "N14": -1.09, "C15": 0.3}, "work_function_eV": {"clean": 5.02, "with_it": 3.69}, "d_band_centre_of_the_bonded_atoms_when_clean_eV": 0.0, "largest_move_of_a_slab_atom_Å": 0.14, "wavenumbers_cm-1": "115i 38 49 80 84 98 112 147 177 213 222 262 281 302 320 381 466 504 770 838 905 992 997 1031 1047 1091 1095 1100 1174 1211 1288 1340 1354 1361 1375 1394 1410 1417 1421 1425 1435 1443 2788 2843 2876 2905 2908 2935 2936 2945 2969 2989 3005 3499", "structure_Å": "C1 0.00 0.00 3.74; H2 0.69 -0.03 2.88; H3 -0.05 1.04 4.11; H4 0.43 -0.62 4.54; C5 -1.36 -0.53 3.37; H6 -2.05 -0.55 4.23; H7 -1.31 -1.54 2.94; O8 -2.00 0.27 2.33; H9 -1.96 1.23 2.54; C10 -4.24 3.07 2.85; H11 -4.77 3.98 3.16; H12 -3.98 2.49 3.76; H13 -4.94 2.43 2.27; N14 -3.03 3.38 2.08; C15 -2.09 4.07 2.97; H16 -1.83 3.42 3.84; H17 -2.54 5.00 3.38; H18 -1.16 4.32 2.45; W(s) -1.83 0.11 0.09; W(s) -2.71 2.75 0.13"}}, "run_times": ["a search for a fragment's poses with the learned potential PET-MAD (73 atoms): 358 s on 16 vCPUs (Intel Xeon).", "a search for a step's saddles with the learned potential PET-MAD (82 atoms): 1,890 s on 16 vCPUs (AMD EPYC).", "rev-vdW-DF2 search for a saddle and its ends in our DFT code, with the learned potential PET-MAD choosing the steps, 2 runs (82 atoms): 1,676 to 3,025 s each on 16 vCPUs (Intel Xeon).", "rev-vdW-DF2 relaxation of a slab in our DFT code (64 atoms): 78 s on 16 vCPUs (Intel Xeon).", "rev-vdW-DF2 single point on a slab in our DFT code, with a search for lower electronic states, 3 runs (64 to 82 atoms): 122 to 600 s each on 16 vCPUs (AMD EPYC, Intel Xeon).", "r²SCAN+rVV10 single point on a slab in our DFT code, with a search for lower electronic states, 2 runs (64 to 82 atoms): 151 to 272 s each on 16 vCPUs (AMD EPYC).", "optB88-vdW single point on a slab in our DFT code, with a search for lower electronic states, 2 runs (64 to 82 atoms): 45 to 85 s each on 16 vCPUs (AMD EPYC).", "RPBE single point on a slab in our DFT code, with a search for lower electronic states, 2 runs (64 to 82 atoms): 29 to 54 s each on 16 vCPUs (AMD EPYC).", "searches for saddles and their ends with a learned potential, and not DFT (82 atoms): 36 s on one shared H100.", "rev-vdW-DF2 force constants of an adsorbate by finite differences in our DFT code, 3 runs (82 atoms): 1,936 to 2,411 s each on 16 vCPUs (AMD EPYC, Intel Xeon)."]}